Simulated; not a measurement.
{"formula": "YAuO", "space_group": "P4/nmm", "property": "band gap", "method": {"name": "HSE06, without phonons or spin–orbit coupling, but for the values that name the coupling", "program": "dft", "known_error": "In our tests HSE06 closed several narrow gaps, of up to 0.3 eV, and an optical one of 0.75 eV. A zero can also be false where the real crystal has a lower symmetry."}, "notes": ["The calculation keeps the crystal's symmetry, so it could miss a gap that needs orbitals or charges to order, or atoms to pair."], "caution": "The crystal's structure or ground state is in some doubt; see the notes after the results.", "structure": {"origin_choice": 2, "cell": {"a": 3.85, "c": 7.203}, "sites": [["Y", "2c", 0.25, 0.25, 0.1542], ["Au", "2c", 0.25, 0.25, 0.5792], ["O", "2a", 0.75, 0.25, 0]], "relaxed_in": "r²SCAN", "starting_structure": "a calculated one from the Alexandria database"}, "values": {"band_gap_eV": 0.0, "band_gap_with_spin_orbit_eV": 0.0}, "ground_state": {"method": "r²SCAN", "program": "dft", "energy_above_hull_meV_per_atom": 49, "band_gap_eV": 0.0, "band_gap_with_spin_orbit_eV": 0.0, "magnetic_order": "none"}, "notes_on_the_results": {"notes": ["The valence and conduction bands overlap, by at least 0.07 eV.", "When HSE06 is made self-consistent with spin–orbit coupling, any gap is still under 0.05 eV.", "The remaining notes are on the crystal's structure and ground state.", "The ground state's bands, in r²SCAN, touch or overlap only slightly, and that functional can close a real gap."]}, "run_times": {"this_property": ["HSE06 single point with band energies (6 atoms, 128 k-points, bands at 4 k-points): 11 s on 16 vCPUs (AMD EPYC).", "HSE06+SOC single point with band energies (6 atoms, 128 k-points, bands at 3 k-points): 66 s on 16 vCPUs (AMD EPYC).", "Together these used 21 vCPU-minutes."]}}